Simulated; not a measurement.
{"formula": "Cr2Pu5S12", "space_group": "C2/m", "property": "relaxed structure and formation energy", "method": {"name": "r²SCAN", "program": "dft", "known_error": "On compounds of Pa to Cm in our tests, with or without rVV10, it missed over 50 measured formation enthalpies by 0.07 to 0.08 eV per atom and 147 volumes by 2.2% on average."}, "notes": ["A learned potential took the relaxation's first steps, and DFT finished it. No distortion of lower symmetry was looked for, except any that an order of spins or orbitals brings, so the crystal may be unstable against one.", "The values with spin–orbit coupling rest on a further run, with no atom moved and the spins started along c. All the others leave it out. With Pa to Cm we haven't tested the coupling's effect on the formation energy against measurement, and it can differ much between functionals and between programs.", "The hull is built from a list of measured and predicted phases of these elements, in the same method. Most of those were relaxed by a learned potential and then loosely by DFT, which in a few left the potential's cell as it was.", "In our tests the cohesive energies of 22 transition metals missed by 0.4 eV per atom on average, and a compound carries its elements' errors in proportion.", "In our tests the cohesive energies of Th to Cm missed by up to 1 eV per atom.", "The density takes Pu's mass number as 244.", "A label such as Pu1 counts that element's sites, in the structure's order.", "Our list of phases has no other structure of this formula, so none was compared.", "A partly filled 5f shell has several states in r²SCAN, and a calculation can end in one that is up to 0.1 eV per atom above the lowest, with another gap and another ranking of the magnetic orders.", "The moments on plutonium are the spins alone, without the orbital moment, which opposes the spin and is usually as large or larger. The real moments on plutonium, and their order, may be quite different, or they may vanish. With five 5f electrons plutonium's real moment is about 1 μB at most, and with six it is zero, so a larger spin here doesn't mean a larger real moment.", "Plutonium has no stable isotope, so this crystal is radioactive.", "With spin–orbit coupling a gap in r²SCAN is usually too narrow, so it needn't be nearer the real one than the gap without.", "r²SCAN can choose the wrong magnetic order, or give one to a crystal that really has none."], "caution": "Some of these results are doubtful; see the notes after them.", "structure": {"cell": {"a": 15.106, "b": 6.954, "c": 8.496, "beta": 105.74}, "sites": [["Cr", "4g", 0, 0.2485, 0], ["Pu", "2c", 0, 0, 0.5], ["Pu", "4i", 0.3054, 0, 0.653], ["Pu", "4i", 0.3156, 0, 0.1571], ["S", "4i", 0.0014, 0, 0.8111], ["S", "4i", 0.4971, 0, 0.7987], ["S", "8j", 0.1508, 0.2465, 0.5731], ["S", "8j", 0.165, 0.252, 0.084]], "relaxed_in": "r²SCAN", "before_relaxation": {"source": "a calculated one from the Alexandria database", "space_group": "C2/m", "cell": {"a": 15.01, "b": 6.887, "c": 8.459, "beta": 106.56}, "sites": [["Cr", "4g", 0, 0.2496, 0], ["Pu", "2c", 0, 0, 0.5], ["Pu", "4i", 0.3031, 0, 0.6515], ["Pu", "4i", 0.3163, 0, 0.157], ["S", "4i", 0.0012, 0, 0.8133], ["S", "4i", 0.4959, 0, 0.7962], ["S", "8j", 0.1497, 0.2503, 0.5712], ["S", "8j", 0.1659, 0.2517, 0.0856]]}}, "values": {"formation_energy_eV_per_atom": -1.711, "energy_above_hull_meV_per_atom": 6, "cohesive_energy_eV_per_atom": 4.8, "band_gap_eV": 0.11, "gap_is_direct": false, "least_direct_gap_eV": 0.13, "density_g_per_cm3": 6.61, "volume_Å3_per_atom": 22.61, "magnetic_order": "ferromagnetic", "kind_of_order_is_decided_in_this_method": false, "net_moment_μB_per_formula_unit": 28.0, "formation_energy_with_spin_orbit_eV_per_atom": -1.714, "band_gap_with_spin_orbit_eV": 0.0, "dimensions_of_bonding": 3, "is_polar": false, "nearest_neighbours_Å": {"Cr–S": 2.36, "Pu–S": 2.64}, "neighbours": {"Cr": "6 S (2 at 2.36, 2 at 2.40 and 2 at 2.44 Å) [CrS₆ octahedron, angles 86 to 93°]", "Pu1": "6 S (2 at 2.64 and 4 at 2.78 Å) [PuS₆ octahedron, angles 76 to 104°]", "Pu2 and Pu3": "7 S at 2.75 to 2.83 Å", "S1": "2 Cr at 2.36 Å (94° apart) and 1 Pu at 2.64 Å", "S2": "2 Cr at 2.44 Å (92° apart) and 2 Pu at 2.75 and 2.82 Å", "S3": "4 Pu (1 at 2.78, 1 at 2.81 and 2 at 2.83 Å)", "S4": "1 Cr at 2.40 Å and 3 Pu (1 at 2.75, 1 at 2.76 and 1 at 2.80 Å)"}, "shortest_distances_of_other_pairs_Å": {"Cr–Cr": 3.46, "Cr–Pu": 3.82}, "lowest_mixture_of_other_formulas": [{"formula": "Pu3S5", "space_group": "Pnma", "share_of_atoms": 0.632, "formation_energy_eV_per_atom": -2.052, "structure_is_by_analogy": true}, {"formula": "Cr2S3", "space_group": "R-3", "share_of_atoms": 0.263, "formation_energy_eV_per_atom": -1.044, "structure_is_from": "the Materials Project"}, {"formula": "PuS3", "space_group": "P2_1/m", "share_of_atoms": 0.105, "formation_energy_eV_per_atom": -1.395, "structure_is_by_analogy": true}], "energy_above_that_mixture_meV_per_atom": 6}, "notes_on_the_results": {"notes": ["Through its 6 S, Cr shares edges with 2 Cr and 4 Pu, and corners with 4 Pu. Through its 6 S, Pu1 shares edges with 2 Pu, and corners with 4 Cr and 8 Pu (Pu–S–Pu 121 to 124°). Through its 7 S, Pu2 shares edges with 2 Cr and 7 Pu, and corners with 3 Pu. Through its 7 S, Pu3 shares edges with 2 Cr and 6 Pu, and corners with 2 Cr and 3 Pu.", "The formation energy is relative to antiferromagnetic bcc Cr, distorted δ-Pu (not its usual form, antiferromagnetic in r²SCAN, unlike the real metal) and orthorhombic S₈.", "The magnetic order is undecided, since an order that lay near or below parallel spins in rougher runs has no final run on this structure.", "A distortion to a lower symmetry shifts atoms by up to 0.05 Å, which is averaged out in the structure that is given. Before that averaging, Pu3 has 7 S at 2.73 to 2.84 Å; Pu2 has 7 S at 2.76 to 2.84 Å.", "The band gap is indirect, from the zone-boundary point k = (1, 0, −0.5) to the zone-boundary point k = (1, 0, 0). Both edges of the gap belong to the majority spin. The least direct gap within one spin lies at the zone-boundary point k = (1, 0, 0). r²SCAN puts the filled 5f levels of plutonium too high and the empty ones too low, so the real gap may be much wider than r²SCAN's. Here k is in the reciprocal axes of the conventional cell.", "With spin–orbit coupling any gap is at most 0.03 eV."]}, "run_times": {"relaxation_and_ground_state": ["The learned potential PET-OMat, first guess at the structure, which DFT may not use (19 atoms): 13 s on 4 vCPUs (AMD EPYC).", "r²SCAN single point (19 atoms, 30 k-points, spin-polarised): 3.3 min on 4 vCPUs (Intel Xeon).", "r²SCAN single point, 49 runs (spin-polarised): from 77 s (19 atoms, 96 k-points, light settings) to 41 min (38 atoms, 60 k-points, light settings) on 16 vCPUs, summing to 8.8 h.", "r²SCAN single point, 12 runs (38 atoms, spin-polarised, light settings): from 8.0 min to 1.8 h (both of those: 60 k-points) on 32 vCPUs (Intel Xeon), summing to 6.8 h.", "r²SCAN relaxation, 5 runs (spin-polarised): from 4.6 min (19 atoms, 48 k-points, 9 steps) to 56 min (19 atoms, 240 k-points, 2 steps) on 16 vCPUs, summing to 97 min.", "r²SCAN relaxation, 4 runs (spin-polarised): from 21 min (19 atoms, 96 k-points, 6 steps) to 1.7 h (38 atoms, 60 k-points, 7 steps) on 32 vCPUs (Intel Xeon), summing to 4.6 h.", "r²SCAN single point, with its SCF unconverged, 6 runs (38 atoms, spin-polarised, light settings): from 10 min (48 k-points) to 24 min (60 k-points) on 16 vCPUs (Intel Xeon), summing to 93 min.", "r²SCAN relaxation, with its SCF unconverged, 4 runs (spin-polarised): from 3.4 min (38 atoms, 24 k-points) to 16 min (19 atoms, 96 k-points) on 16 vCPUs (Intel Xeon), summing to 34 min.", "r²SCAN single point with band energies, 3 runs (19 atoms, spin-polarised): from 5.0 min (30 k-points, bands at 16 k-points) to 21 min (96 k-points, bands at 51 k-points) on 16 vCPUs (Intel Xeon), summing to 42 min.", "r²SCAN+SOC single point with band energies (19 atoms, 30 k-points, bands at 16 k-points): 41 min on 16 vCPUs (Intel Xeon).", "Together these used 586 vCPU-hours."]}}